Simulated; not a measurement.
{"material": "In(101) on NbB(111) (CrB structure)", "family": "metal films on borides", "design": {"metal": "In(101)", "substrate": "NbB(111)"}, "interface": "In(101) on NbB(111) (CrB structure)", "metal_structure": "body-centred tetragonal", "model": "A clean film on a clean face, at 0 K. It is strained to a common cell with at least six of its atoms to a layer, and never to a smaller one or a multiple of that, even where the two lattices match, so it usually meets the face at many different sites. The work of adhesion is the work to part them, or twice the metal's surface energy if that is less. The contact angle follows from it by the Young–Dupré equation.", "method": "r²SCAN+rVV10 with PAW at 450 eV, in the DFT code. The learned potential PET-MAD searched for the face's reconstruction and the film's placing, and DFT relaxed the lowest that it found, with the ceramic's lower half held and the film's outer layers rigid. There is no dipole correction. Each material's crystal and surface energy, and an insulator's band edges, were calculated once beforehand, and aren't among this design's timed runs.", "check_against_measurements": {"summary": "The work of adhesion was compared with published wetting, mostly read at second hand (Samsonov 1973, Passerone 2006 and 2007, and others). Nearly all is of liquid drops, whose works were divided by 0.78, the median ratio of the liquids' measured tensions to the calculated surface energies. On 18 pairs, changes were 1.21 J/m² off, against 1.36 for predicting none. All 18 were calculated to wet fully, though 13 were measured at over 90°, perhaps on oxidised faces. Each value is then twice the metal's surface energy, whatever the substrate. With one disputed pair, Cu on TiB₂, the method is no better than predicting no change. The height is unchecked. Those pairs are all on TiB₂, ZrB₂ and HfB₂, so the other borides are unchecked, as are films of Sb, Bi and compounds.", "properties": {"work of adhesion": {"bar": "missed, with an error in a change of 1.21 J/m² where at most 0.45 was allowed, and 55% of signs right where 80% were needed", "least_change_taken_as_resolved": "1.3 J/m²"}}}, "work_of_adhesion_J_per_m2": 1.03, "work_to_part_J_per_m2": 2.3, "work_to_part_before_sides_relax_J_per_m2": 2.54, "work_to_part_by_PET_MAD_J_per_m2": 2.14, "given_back_as_sides_relax_J_per_m2": {"film": 0.18, "ceramic": 0.07}, "contact_angle_degrees": 0, "metal_surface_energy_J_per_m2": 0.52, "ceramic_surface_energy_mean_of_both_faces_J_per_m2": 3.44, "first_layer_above_highest_ceramic_atom_angstrom": 2.12, "first_layer_to_nearest_ceramic_atom": {"In–B": {"least_angstrom": 2.33, "mean_angstrom": 2.66, "film_atoms": 11, "film_atoms_near_the_least": 8, "near_means_within_angstrom": 0.35}, "In–Nb": {"least_angstrom": 2.9, "mean_angstrom": 2.98, "film_atoms": 11, "film_atoms_near_the_least": 11, "near_means_within_angstrom": 0.35}}, "in_the_top_angstrom_of_a_cell_of_the_bare_face": "2 B and 2 Nb", "area_angstrom2": 103.0, "film_principal_strains": [0.0041, -0.0183], "angle_as_laid_between_film_shortest_in_plane_bond_and_face_shortest_repeat_degrees": 22.3, "k_mesh": [5, 2, 1], "crystals": ["NbB is indexed in Cmcm, with a = 3.293 Å, b = 8.729 Å, c = 3.163 Å, as DFT relaxed it. It started from the Crystallography Open Database's entry 1511254, which PET-MAD relaxed first."], "structure_relaxed_by_PET_MAD": {"cell_angstrom": [[-3.503, 4.416, 0.0], [-12.817, -13.247, 0.0], [0.0, 0.0, 28.78]], "elements": ["B", "B", "B", "B", "B", "Nb", "Nb", "Nb", "Nb", "Nb", "Nb", "Nb", "Nb", "Nb", "Nb", "B", "B", "B", "B", "B", "B", "B", "B", "B", "B", "Nb", "Nb", "Nb", "Nb", "Nb", "Nb", "Nb", "Nb", "Nb", "Nb", "B", "B", "B", "B", "B", "B", "B", "B", "B", "B", "Nb", "Nb", "Nb", "Nb", "Nb", "Nb", "Nb", "Nb", "Nb", "Nb", "B", "B", "B", "B", "B", "B", "B", "B", "B", "B", "Nb", "Nb", "Nb", "Nb", "Nb", "Nb", "Nb", "Nb", "Nb", "Nb", "B", "B", "B", "B", "B", "In", "In", "In", "In", "In", "In", "In", "In", "In", "In", "In", "In", "In", "In", "In", "In", "In", "In", "In", "In", "In", "In", "In", "In", "In", "In", "In", "In", "In", "In", "In", "In", "In", "In", "In", "In", "In", "In", "In", "In", "In", "In", "In", "In"], "positions_angstrom": [[-11.58, -9.309, 5.5], [-5.752, -4.894, 5.5], [-10.417, -4.894, 5.5], [-3.428, 3.938, 5.5], [-4.59, -0.478, 5.5], [-11.647, -6.939, 5.596], [-5.82, -2.523, 5.596], [-6.982, -6.939, 5.596], [-12.809, -11.354, 5.596], [-4.657, 1.892, 5.596], [-13.951, -8.679, 6.088], [-8.124, -4.263, 6.088], [-9.286, -8.679, 6.088], [-2.296, 0.152, 6.088], [-6.961, 0.152, 6.088], [-10.59, -10.705, 6.096], [-8.265, -1.874, 6.096], [-9.428, -6.29, 6.096], [-2.438, 2.542, 6.096], [-3.6, -1.874, 6.096], [-11.56, -11.595, 7.583], [-9.235, -2.763, 7.583], [-10.397, -7.179, 7.583], [-3.408, 1.652, 7.583], [-4.57, -2.763, 7.583], [-11.679, -9.198, 7.799], [-5.852, -4.783, 7.799], [-10.517, -4.783, 7.799], [-3.527, 4.048, 7.799], [-4.69, -0.367, 7.799], [-12.807, -6.543, 8.24], [-6.98, -2.128, 8.24], [-8.142, -6.543, 8.24], [-13.969, -10.959, 8.24], [-2.315, -2.128, 8.24], [-14.098, -8.564, 8.431], [-8.271, -4.148, 8.431], [-9.433, -8.564, 8.431], [-2.444, 0.267, 8.431], [-7.109, 0.267, 8.431], [-10.38, -9.463, 9.842], [-8.052, -0.635, 9.835], [-9.214, -5.049, 9.846], [-15.043, -9.466, 9.844], [-3.388, -0.632, 9.838], [-11.672, -11.486, 10.037], [-9.344, -2.655, 10.041], [-10.513, -7.067, 10.039], [-3.523, 1.764, 10.039], [-4.684, -2.653, 10.028], [-12.788, -8.84, 10.44], [-6.952, -4.42, 10.439], [-11.623, -4.419, 10.433], [-1.13, -0.005, 10.438], [-5.796, -0.007, 10.424], [-12.925, -6.434, 10.666], [-7.083, -2.025, 10.658], [-8.258, -6.429, 10.659], [-14.079, -10.852, 10.656], [-2.435, -2.014, 10.659], [-13.853, -7.344, 12.056], [-8.006, -2.929, 12.056], [-9.186, -7.322, 12.062], [-2.19, 1.497, 12.043], [-3.372, -2.917, 12.043], [-10.522, -9.353, 12.252], [-8.18, -0.545, 12.229], [-9.337, -4.947, 12.27], [-15.164, -9.385, 12.254], [-3.529, -0.52, 12.25], [-11.648, -6.691, 12.666], [-5.798, -2.278, 12.684], [-6.976, -6.704, 12.667], [-12.8, -11.134, 12.671], [-4.68, 2.131, 12.674], [-12.87, -8.711, 12.729], [-7.027, -4.3, 12.735], [-11.731, -4.283, 12.693], [-1.222, 0.117, 12.722], [-5.909, 0.124, 12.674], [-3.609, 4.412, 14.943], [-6.67, 2.419, 14.838], [-9.103, 0.345, 15.005], [-11.66, -1.367, 15.15], [-13.93, -3.42, 15.048], [-16.743, -5.153, 15.072], [-6.128, 5.917, 14.64], [-8.951, 4.221, 14.96], [-8.204, -2.544, 14.616], [-10.904, -4.496, 14.898], [-13.927, -6.69, 14.669], [-6.182, 2.633, 17.835], [-8.792, 0.598, 17.906], [-11.451, -1.38, 18.033], [-14.243, -3.433, 17.965], [-16.853, -5.475, 17.958], [-6.685, 5.764, 17.738], [-9.37, 3.754, 17.846], [-11.965, 1.76, 17.681], [-14.657, -0.224, 17.811], [-13.759, -6.634, 17.704], [-16.363, -8.678, 17.858], [-3.737, 3.01, 20.581], [-6.386, 1.003, 20.581], [-9.035, -1.004, 20.581], [-11.683, -3.011, 20.581], [-14.332, -5.018, 20.581], [-16.981, -7.025, 20.581], [-6.813, 4.214, 20.581], [-9.462, 2.207, 20.581], [-12.11, 0.2, 20.581], [-14.759, -1.807, 20.581], [-17.408, -3.814, 20.581], [-5.09, 4.456, 23.28], [-7.739, 2.449, 23.28], [-10.388, 0.442, 23.28], [-13.036, -1.565, 23.28], [-15.685, -3.572, 23.28], [-18.334, -5.579, 23.28], [-8.166, 5.66, 23.28], [-7.312, -0.762, 23.28], [-9.961, -2.769, 23.28], [-12.609, -4.776, 23.28], [-15.258, -6.784, 23.28]]}, "structure_relaxed_by_DFT": {"cell_angstrom": [[-3.503, 4.416, 0.0], [-12.817, -13.247, 0.0], [0.0, 0.0, 28.78]], "elements": ["B", "B", "B", "B", "B", "Nb", "Nb", "Nb", "Nb", "Nb", "Nb", "Nb", "Nb", "Nb", "Nb", "B", "B", "B", "B", "B", "B", "B", "B", "B", "B", "Nb", "Nb", "Nb", "Nb", "Nb", "Nb", "Nb", "Nb", "Nb", "Nb", "B", "B", "B", "B", "B", "B", "B", "B", "B", "B", "Nb", "Nb", "Nb", "Nb", "Nb", "Nb", "Nb", "Nb", "Nb", "Nb", "B", "B", "B", "B", "B", "B", "B", "B", "B", "B", "Nb", "Nb", "Nb", "Nb", "Nb", "Nb", "Nb", "Nb", "Nb", "Nb", "B", "B", "B", "B", "B", "In", "In", "In", "In", "In", "In", "In", "In", "In", "In", "In", "In", "In", "In", "In", "In", "In", "In", "In", "In", "In", "In", "In", "In", "In", "In", "In", "In", "In", "In", "In", "In", "In", "In", "In", "In", "In", "In", "In", "In", "In", "In", "In", "In"], "positions_angstrom": [[-11.58, -9.309, 5.5], [-5.752, -4.894, 5.5], [-10.417, -4.894, 5.5], [-3.428, 3.938, 5.5], [-4.59, -0.478, 5.5], [-11.647, -6.939, 5.596], [-5.82, -2.523, 5.596], [-6.982, -6.939, 5.596], [-12.809, -11.354, 5.596], [-4.657, 1.892, 5.596], [-13.951, -8.679, 6.088], [-8.124, -4.263, 6.088], [-9.286, -8.679, 6.088], [-2.296, 0.152, 6.088], [-6.961, 0.152, 6.088], [-10.59, -10.705, 6.096], [-8.265, -1.874, 6.096], [-9.428, -6.29, 6.096], [-2.438, 2.542, 6.096], [-3.6, -1.874, 6.096], [-11.56, -11.595, 7.583], [-9.235, -2.763, 7.583], [-10.397, -7.179, 7.583], [-3.408, 1.652, 7.583], [-4.57, -2.763, 7.583], [-11.679, -9.198, 7.799], [-5.852, -4.783, 7.799], [-10.517, -4.783, 7.799], [-3.527, 4.048, 7.799], [-4.69, -0.367, 7.799], [-12.807, -6.543, 8.24], [-6.98, -2.128, 8.24], [-8.142, -6.543, 8.24], [-13.969, -10.959, 8.24], [-2.315, -2.128, 8.24], [-14.098, -8.564, 8.431], [-8.271, -4.148, 8.431], [-9.433, -8.564, 8.431], [-2.444, 0.267, 8.431], [-7.109, 0.267, 8.431], [-10.382, -9.454, 9.829], [-8.056, -0.624, 9.823], [-9.219, -5.038, 9.831], [-15.049, -9.453, 9.829], [-3.393, -0.623, 9.823], [-11.68, -11.478, 10.014], [-9.351, -2.645, 10.018], [-10.516, -7.057, 10.018], [-3.53, 1.774, 10.018], [-4.692, -2.645, 10.006], [-12.802, -8.812, 10.429], [-6.968, -4.396, 10.434], [-11.635, -4.394, 10.42], [-1.145, 0.018, 10.429], [-5.809, 0.02, 10.41], [-12.932, -6.41, 10.648], [-7.09, -2.001, 10.639], [-8.267, -6.406, 10.643], [-14.089, -10.827, 10.631], [-2.444, -1.993, 10.64], [-13.873, -7.313, 12.052], [-8.025, -2.902, 12.046], [-9.206, -7.294, 12.063], [-2.211, 1.519, 12.031], [-3.396, -2.89, 12.043], [-10.524, -9.322, 12.217], [-8.177, -0.518, 12.198], [-9.339, -4.926, 12.231], [-15.166, -9.361, 12.219], [-3.532, -0.501, 12.209], [-11.652, -6.658, 12.65], [-5.802, -2.244, 12.65], [-6.978, -6.676, 12.63], [-12.814, -11.101, 12.626], [-4.682, 2.154, 12.645], [-12.876, -8.68, 12.712], [-7.028, -4.268, 12.73], [-11.74, -4.255, 12.67], [-1.233, 0.142, 12.706], [-5.917, 0.153, 12.652], [-3.558, 4.465, 14.898], [-6.68, 2.433, 14.814], [-9.082, 0.352, 14.974], [-11.659, -1.302, 15.113], [-13.859, -3.442, 14.991], [-16.724, -5.101, 15.025], [-6.116, 5.903, 14.592], [-8.954, 4.23, 14.912], [-8.22, -2.578, 14.586], [-10.868, -4.457, 14.856], [-13.948, -6.699, 14.634], [-6.098, 2.645, 17.793], [-8.713, 0.653, 17.884], [-11.39, -1.375, 17.991], [-14.215, -3.379, 17.927], [-16.808, -5.502, 17.91], [-6.638, 5.785, 17.683], [-9.298, 3.759, 17.784], [-11.921, 1.813, 17.657], [-14.63, -0.182, 17.754], [-13.725, -6.602, 17.676], [-16.303, -8.658, 17.81], [-3.772, 2.982, 20.56], [-6.42, 0.975, 20.56], [-9.069, -1.032, 20.56], [-11.718, -3.039, 20.56], [-14.367, -5.046, 20.56], [-17.016, -7.054, 20.56], [-6.847, 4.186, 20.56], [-9.496, 2.179, 20.56], [-12.145, 0.172, 20.56], [-14.794, -1.835, 20.56], [-17.442, -3.842, 20.56], [-5.125, 4.428, 23.26], [-7.773, 2.421, 23.26], [-10.422, 0.414, 23.26], [-13.071, -1.594, 23.26], [-15.72, -3.601, 23.26], [-18.368, -5.608, 23.26], [-8.2, 5.632, 23.26], [-7.346, -0.791, 23.26], [-9.995, -2.798, 23.26], [-12.644, -4.805, 23.26], [-15.293, -6.812, 23.26]]}, "work_of_adhesion_is_capped": "The calculated work to part is larger than the metal's own work of cohesion, so the work of adhesion is the latter. The work to part is the interface's, and a margin of under about 0.1 J/m² doesn't settle which would break first.", "notes_on_the_results": {"warnings": ["Relaxed from where they part, the two sides would give 2.36 J/m². The work to part is less, since a side lies lower when it's relaxed as it was first made."]}, "run_times": ["search of a film's placings with PET-MAD (124 atoms): 103 s on 16 vCPUs (AMD EPYC).", "r²SCAN+rVV10 relaxation of a slab, 5 runs (44 to 124 atoms): 63 to 419 s each on 16 vCPUs (AMD EPYC, Intel Xeon)."]}